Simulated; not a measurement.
{"formula": "BaGa2Si2O8", "space_group": "C2/c", "property": "spin–orbit splittings at the band edges", "method": {"name": "r²SCAN with spin–orbit coupling", "program": "dft", "known_error": "In our tests on 11 semiconductors with no atom heavier than tellurium, r²SCAN's split-off energies were typically 5% under the measured ones (in Carrier and Wei, arXiv:cond-mat/0403409), while its gaps are usually too narrow, and its spin splittings have had only one test against measurement (Sakano et al., arXiv:1205.3005)."}, "notes": ["The bands, and so the gap, were made self-consistent with spin–orbit coupling, with no atom moved.", "The crystal has an inversion, which with time reversal keeps every level twofold, so no band's spins are split.", "Coordinates of k are in the reciprocal axes of the conventional cell.", "The remaining notes are on the crystal's structure and ground state.", "A real form can lie above another if it is made at high pressure or temperature. DFT can also misrank two forms, as r²SCAN puts rutile above anatase, and hcp Co above bcc.", "The gap in r²SCAN is typically 20 to 30% too narrow, by our tests."], "values": {"r²SCAN_gap_without_the_coupling_eV": 4.81, "r²SCAN_gap_with_the_coupling_eV": 4.81, "valence_top_at": "zone-boundary point k = (1, 0, 0)", "conduction_bottom_at": "Γ", "valence_spin_splitting_meV": 0, "valence_spin_splitting_coefficient_α_eV_Å": 0, "conduction_spin_splitting_meV": 0, "conduction_spin_splitting_coefficient_α_eV_Å": 0}, "structure": {"cell": {"a": 13.497, "b": 13.243, "c": 8.75, "beta": 100.86}, "sites": [["Ba", "8f", 0.1861, 0.2499, 0.2157], ["Ga", "8f", 0.0762, 0.1239, 0.534], ["Ga", "8f", 0.1301, 0.434, 0.886], ["Si", "8f", 0.0766, 0.3621, 0.5204], ["Si", "8f", 0.1444, 0.0706, 0.9046], ["O", "8f", 0.0447, 0.3676, 0.9917], ["O", "8f", 0.0604, 0.1172, 0.9967], ["O", "8f", 0.1072, 0.2496, 0.4689], ["O", "8f", 0.1159, 0.4308, 0.3894], ["O", "8f", 0.1353, 0.051, 0.3984], ["O", "8f", 0.1376, 0.3838, 0.6951], ["O", "8f", 0.1425, 0.1187, 0.7341], ["O", "8f", 0.2499, 0.1159, 0.0043]], "relaxed_in": "r²SCAN", "starting_structure": "a measured one from the Crystallography Open Database"}, "ground_state": {"method": "r²SCAN", "program": "dft", "energy_above_hull_meV_per_atom": 10, "magnetic_order": "none"}, "notes_on_the_results": {"notes": ["Without the coupling, neither edge is a threefold level that lies clear of the other bands, so no split-off energy is given.", "The remaining notes are on the crystal's structure and ground state.", "The crystal lies 10 meV per atom above another structure of this formula, one built by analogy with a form of BaAl₂Si₂O₈, in space group P2_1/c."]}, "run_times": {"this_property": ["r²SCAN+SOC single point with band energies (52 atoms, 18 k-points, with a search for the band edges over many further k-points): 52 s on 16 vCPUs (AMD EPYC)."]}}